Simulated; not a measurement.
{"material": "amorphous SiO₂/largely crystalline HfO₂ with an oxide layer of 50% Pa and 50% Ti, at 3.6×10¹⁴ cations/cm²", "family": "thinner and thicker dipole layers between amorphous silica and largely crystalline hafnia", "design": {"dopant": "Pa", "codopant": "Ti", "share": 50, "cations": 4}, "added_cations_1e14_per_cm2": {"Pa": 1.81, "Ti": 1.81}, "method": "Learned potentials made this structure. NEP89 quenched the two films, and PET-MAD relaxed them, and then, with every mass set to 25 u, melted the middle of the stack at 5000 K, held it at 3200 K for 4.5 ps, cooled it to 1400 K in 9 ps and then to 100 K, and relaxed it. r²SCAN at 500 eV (PAW, Γ point, dipole correction) then relaxed it for up to 12 steps, towards 0.12 eV/Å. Atoms tagged 0 stayed where the potentials put them, and those tagged 2 moved as one body. The undoped stacks' and crystalline oxides' values were calculated beforehand in the DFT code, with the same PAW files. A threshold shift is the vacuum step of a blank, which is the same stack with a layer of HfO₂, less this stack's. The blank's layer has as many cations as this one. What HSE06 adds to the blank is taken from a blank with eight. No cell was tested for whether bonds still join the silica to the hafnia.", "check_against_measurements": "At this dose the method failed its check. With La, Al and Y, mean shifts from the blank were 0.165 V off, where predicting no shift gives 0.166, though the three came out in the measured order. From the stack with no layer, which wasn't the check's zero, they were 0.05 V off. The measured values were interpolated or scaled from other doses, and the other elements and quantities are unchecked at this one. No measured shift was compared for Pa. Measured with Ti alone, in other stacks: about +0.25 V for 1 nm of its oxide (Maeng et al., Applied Physics Letters 96, 082905, 2010).", "limits": "There is no silicon channel, gate metal or fixed charge, and the layer was put at the interface by hand. The potentials have no explicit long-range electrostatics. PET-MAD's energies favour large dipoles more than r²SCAN's do, so it probably exaggerates differences between layers. The slab's free faces can set its gap. The melt's height is fixed by an assumed volume for each oxide, which the added thickness mostly repeats.", "note": "This is one small glass. Its step scatters from glass to glass by 0.6 to 1.2 V, depending on the layer, so only the mean of many is a prediction. A state's shares are as the DFT code divides it among the atoms, and another division would give other shares.", "zero_of_the_shifts": "The blank only adds HfO₂ to HfO₂, which should shift nothing, yet its vacuum step lies 0.21 ± 0.05 V from that of the stack with no layer, for an unknown cause. So the zero of these shifts is unsure by about that much, and those from the blank were mostly more negative than the measured ones. This layer's mean shift is negative from the blank and positive from the stack with no layer, so the calculation doesn't show which way it moves a threshold.", "threshold_shift_of_all_cells_V": {"mean": -0.113, "standard_error": 0.058, "cells": 128, "mean_from_the_stack_with_no_layer": 0.1}, "r2SCAN": {"vacuum_step_hafnia_less_silica_eV": -0.871, "slab_gap_eV": 3.282, "highest_filled_state_shares": {"O": 0.69, "Si": 0.0, "Hf": 0.01, "Pa": 0.29, "Ti": 0.0}, "lowest_empty_state_shares": {"O": 0.2, "Si": 0.0, "Hf": 0.04, "Pa": 0.1, "Ti": 0.65}, "threshold_shift_V": -0.049, "largest_force_left_eV_per_angstrom": 0.053, "dopants": {"Pa": {"effective_coordination_number": 3.39, "oxygen_bond_angstrom": 2.028, "share_of_its_oxygens_on_Si": 0.0, "share_of_its_oxygens_on_Hf": 0.71}, "Ti": {"effective_coordination_number": 6.01, "oxygen_bond_angstrom": 1.993, "share_of_its_oxygens_on_Si": 0.0, "share_of_its_oxygens_on_Hf": 0.92}}, "Si_O_Si_bridges": 45, "oxygens_on_one_Si": 6, "O_O_bonds": 0}, "structure_from_the_learned_potentials": {"cell_angstrom": [10.5, 10.5, 28.0], "elements": "O Si O Si O O O O O O Si O Si O O O O Si O Si O O O Si O O Si O O O O Si Si Si O O Si O Si O O O O O O O Si Si Si O Si O Si Si O Si O O O O Si O Si Si O O O O O O Si O O Hf O O Hf Hf Hf Hf O Hf O O Hf O Hf Hf Hf Hf O Hf O O O Hf O O Hf Hf O O O O O O O O O O O Hf Hf O O O O O Hf O Hf Hf O Hf Hf O O O Hf O O O O O O O Hf O O O O O O O O O Pa O O Ti Ti O O O O O Pa", "tags": "0111001110100100101001000110011000001110001100011101000001111011111110112112122221121222211112211221122221221212112122212112111222211211111212111111111111111", "positions_angstrom": [[3.092, 1.121, 7.69], [0.546, 2.043, 14.326], [5.141, 5.703, 10.225], [5.949, 8.853, 10.891], [2.183, 6.984, 5.899], [3.866, 6.94, 7.94], [0.543, 4.374, 8.884], [10.183, 1.401, 13.067], [10.404, 2.34, 15.766], [9.058, 6.115, 8.608], [3.217, 10.019, 10.818], [5.565, 9.463, 7.532], [1.804, 0.98, 8.656], [0.351, 6.226, 10.68], [3.583, 2.873, 5.876], [0.832, 9.074, 6.538], [8.794, 1.563, 10.628], [8.568, 6.41, 7.098], [2.148, 10.176, 9.603], [7.041, 9.083, 8.094], [3.903, 4.361, 8.173], [1.415, 8.477, 15.211], [1.005, 6.893, 8.211], [4.42, 4.039, 6.659], [9.868, 6.897, 6.209], [6.271, 7.556, 11.767], [5.662, 1.151, 11.084], [9.535, 0.22, 5.53], [8.294, 2.97, 8.159], [1.602, 2.116, 9.717], [4.395, 8.923, 10.445], [8.001, 0.454, 6.062], [0.483, 0.132, 6.264], [3.167, 1.306, 6.085], [6.786, 10.088, 5.324], [8.024, 4.979, 6.475], [1.842, 5.79, 11.242], [6.462, 5.005, 12.432], [7.062, 3.629, 11.95], [7.524, 7.674, 7.34], [7.779, 2.079, 5.884], [0.487, 0.898, 7.711], [7.002, 8.903, 9.671], [10.374, 3.406, 11.243], [7.997, 10.326, 7.592], [5.934, 3.531, 6.866], [3.774, 6.914, 6.295], [7.788, 2.389, 9.601], [1.048, 3.511, 10.168], [3.003, 4.861, 14.951], [7.532, 3.424, 6.808], [4.406, 6.319, 13.021], [3.947, 5.738, 9.046], [5.308, 9.598, 5.935], [4.627, 8.132, 5.584], [0.841, 7.464, 6.687], [4.285, 0.281, 5.518], [6.419, 1.465, 9.657], [4.08, 0.936, 10.912], [1.661, 0.951, 14.817], [9.453, 2.314, 11.952], [4.343, 5.45, 5.831], [0.079, 5.926, 9.109], [5.451, 6.127, 11.817], [7.426, 3.763, 10.384], [1.711, 5.921, 12.85], [2.229, 4.23, 10.967], [2.832, 6.406, 10.117], [8.359, 3.18, 12.791], [1.712, 0.873, 5.453], [1.586, 4.849, 14.073], [6.083, 2.314, 12.127], [3.69, 3.174, 20.669], [1.254, 8.508, 17.232], [0.544, 5.233, 15.214], [8.89, 8.42, 22.623], [4.305, 6.439, 15.073], [10.187, 3.169, 22.252], [2.276, 8.422, 21.151], [4.939, 3.17, 22.253], [6.41, 10.17, 20.861], [6.548, 1.4, 17.366], [2.296, 3.154, 17.046], [8.939, 6.669, 20.666], [9.214, 10.248, 18.561], [8.89, 1.422, 22.623], [10.187, 6.669, 22.251], [10.188, 10.168, 22.252], [7.524, 1.42, 21.148], [1.35, 5.049, 17.024], [2.59, 8.38, 18.926], [3.742, 3.114, 18.532], [4.203, 0.622, 14.249], [8.939, 10.168, 20.666], [3.641, 8.422, 22.627], [1.201, 1.345, 17.075], [5.167, 8.448, 18.762], [3.64, 4.926, 22.627], [2.274, 4.923, 21.152], [3.967, 6.694, 18.527], [10.216, 4.476, 18.212], [0.831, 4.92, 22.674], [3.64, 1.423, 22.626], [8.89, 4.921, 22.624], [1.162, 6.672, 20.862], [4.187, 8.495, 14.653], [8.941, 3.17, 20.665], [6.084, 8.419, 22.671], [2.624, 10.222, 16.991], [6.412, 3.169, 20.863], [7.631, 3.229, 17.223], [4.938, 10.169, 22.252], [2.54, 9.693, 14.233], [7.776, 8.376, 19.003], [6.083, 1.419, 22.674], [7.719, 10.151, 17.235], [1.161, 3.17, 20.864], [1.162, 10.172, 20.863], [7.525, 4.92, 21.148], [7.791, 1.45, 19.057], [2.274, 1.421, 21.152], [9.211, 6.705, 18.587], [1.287, 3.318, 13.636], [7.524, 8.42, 21.148], [3.943, 10.165, 18.522], [2.554, 4.971, 18.957], [2.489, 1.405, 18.973], [3.69, 10.171, 20.668], [4.938, 6.669, 22.252], [6.411, 6.669, 20.861], [3.69, 6.672, 20.667], [7.844, 4.95, 19.059], [10.192, 1.7, 18.471], [0.832, 8.42, 22.675], [3.982, 3.31, 13.03], [5.064, 4.856, 18.493], [6.608, 5.064, 17.225], [4.912, 2.767, 16.77], [0.274, 6.73, 17.333], [0.832, 1.419, 22.676], [0.056, 10.147, 17.014], [6.083, 4.918, 22.674], [5.343, 6.895, 16.891], [6.531, 1.426, 15.213], [7.8, 6.714, 17.154], [5.056, 1.396, 18.783], [4.612, 2.923, 14.681], [6.217, 10.229, 11.786], [2.538, 9.641, 12.232], [8.975, 3.198, 18.634], [6.625, 8.443, 17.464], [6.922, 8.487, 15.398], [5.331, 10.088, 16.882], [10.268, 8.514, 18.851], [5.689, 4.906, 15.326], [2.823, 6.632, 16.83], [5.877, 9.961, 14.638]]}, "structure_after_r2SCAN": {"cell_angstrom": [10.5, 10.5, 28.0], "elements": "O Si O Si O O O O O O Si O Si O O O O Si O Si O O O Si O O Si O O O O Si Si Si O O Si O Si O O O O O O O Si Si Si O Si O Si Si O Si O O O O Si O Si Si O O O O O O Si O O Hf O O Hf Hf Hf Hf O Hf O O Hf O Hf Hf Hf Hf O Hf O O O Hf O O Hf Hf O O O O O O O O O O O Hf Hf O O O O O Hf O Hf Hf O Hf Hf O O O Hf O O O O O O O Hf O O O O O O O O O Pa O O Ti Ti O O O O O Pa", "tags": "0111001110100100101001000110011000001110001100011101000001111011111110112112122221121222211112211221122221221212112122212112111222211211111212111111111111111", "positions_angstrom": [[3.092, 1.121, 7.69], [0.481, 2.2, 14.171], [5.168, 5.743, 10.172], [5.927, 8.888, 10.865], [2.183, 6.984, 5.899], [3.866, 6.94, 7.94], [0.578, 4.381, 8.806], [10.16, 1.457, 12.949], [10.304, 2.494, 15.586], [9.058, 6.115, 8.608], [3.176, 10.018, 10.758], [5.565, 9.463, 7.532], [1.804, 0.98, 8.656], [0.317, 6.236, 10.633], [3.583, 2.873, 5.876], [0.832, 9.074, 6.538], [8.682, 1.534, 10.587], [8.568, 6.41, 7.098], [2.11, 10.135, 9.54], [7.041, 9.083, 8.094], [3.903, 4.361, 8.173], [1.306, 8.655, 15.022], [1.005, 6.893, 8.211], [4.42, 4.039, 6.659], [9.868, 6.897, 6.209], [6.29, 7.601, 11.731], [5.578, 1.2, 11.005], [9.535, 0.22, 5.53], [8.294, 2.97, 8.159], [1.6, 2.11, 9.725], [4.37, 8.926, 10.427], [8.001, 0.454, 6.062], [0.483, 0.132, 6.264], [3.167, 1.306, 6.085], [6.786, 10.088, 5.324], [8.024, 4.979, 6.475], [1.805, 5.831, 11.192], [6.43, 5.054, 12.394], [6.986, 3.667, 11.89], [7.524, 7.674, 7.34], [7.779, 2.079, 5.884], [0.487, 0.898, 7.711], [7.001, 8.94, 9.669], [10.242, 3.421, 11.071], [7.997, 10.326, 7.592], [5.934, 3.531, 6.866], [3.774, 6.914, 6.295], [7.714, 2.393, 9.563], [1.01, 3.515, 10.111], [2.903, 5.008, 14.813], [7.532, 3.424, 6.808], [4.33, 6.434, 12.868], [3.947, 5.738, 9.046], [5.308, 9.598, 5.935], [4.627, 8.132, 5.584], [0.841, 7.464, 6.687], [4.285, 0.281, 5.518], [6.331, 1.494, 9.577], [4.011, 0.949, 10.81], [1.67, 1.201, 14.67], [9.374, 2.336, 11.851], [4.343, 5.45, 5.831], [0.076, 5.914, 9.073], [5.446, 6.187, 11.757], [7.343, 3.778, 10.323], [1.668, 6.088, 12.772], [2.132, 4.255, 10.968], [2.834, 6.401, 10.095], [8.29, 3.195, 12.707], [1.712, 0.873, 5.453], [1.483, 4.997, 13.957], [5.985, 2.366, 12.044], [3.584, 3.378, 20.43], [1.143, 8.694, 17.038], [0.416, 5.37, 15.067], [8.785, 8.624, 22.384], [4.203, 6.627, 14.906], [10.081, 3.373, 22.012], [2.17, 8.625, 20.912], [4.833, 3.373, 22.014], [6.305, 10.373, 20.622], [6.445, 1.605, 17.147], [2.213, 3.339, 16.836], [8.834, 6.872, 20.426], [9.107, 10.452, 18.318], [8.784, 1.626, 22.384], [10.081, 6.872, 22.012], [10.083, 10.372, 22.013], [7.418, 1.623, 20.909], [1.252, 5.237, 16.867], [2.488, 8.584, 18.7], [3.656, 3.309, 18.309], [4.174, 0.765, 14.034], [8.833, 10.372, 20.427], [3.536, 8.626, 22.388], [1.125, 1.53, 16.893], [5.066, 8.65, 18.547], [3.535, 5.13, 22.388], [2.169, 5.126, 20.913], [3.875, 6.894, 18.314], [10.126, 4.654, 18.024], [0.726, 5.123, 22.434], [3.535, 1.626, 22.387], [8.785, 5.125, 22.385], [1.056, 6.875, 20.623], [4.136, 8.679, 14.497], [8.835, 3.374, 20.426], [5.978, 8.622, 22.432], [2.554, 10.392, 16.738], [6.307, 3.373, 20.624], [7.554, 3.423, 16.988], [4.833, 10.372, 22.013], [2.492, 9.871, 14.141], [7.67, 8.576, 18.756], [5.977, 1.623, 22.435], [7.639, 10.357, 16.967], [1.056, 3.374, 20.625], [1.056, 10.375, 20.624], [7.42, 5.123, 20.909], [7.688, 1.653, 18.817], [2.168, 1.625, 20.913], [9.093, 6.905, 18.356], [1.168, 3.49, 13.462], [7.418, 8.624, 20.909], [3.857, 10.35, 18.291], [2.453, 5.174, 18.731], [2.393, 1.584, 18.732], [3.584, 10.374, 20.429], [4.832, 6.872, 22.012], [6.305, 6.873, 20.622], [3.585, 6.876, 20.428], [7.734, 5.146, 18.82], [10.094, 1.892, 18.262], [0.727, 8.624, 22.436], [3.912, 3.504, 12.852], [4.959, 5.054, 18.278], [6.508, 5.247, 16.995], [4.842, 2.983, 16.602], [0.182, 6.912, 17.146], [0.727, 1.623, 22.436], [-0.024, 10.35, 16.804], [5.977, 5.122, 22.434], [5.258, 7.079, 16.709], [6.398, 1.636, 15.022], [7.713, 6.887, 16.911], [4.959, 1.574, 18.576], [4.44, 3.079, 14.528], [6.156, 10.291, 11.731], [2.46, 9.701, 12.157], [8.87, 3.387, 18.413], [6.518, 8.63, 17.222], [6.787, 8.619, 15.216], [5.256, 10.271, 16.651], [10.15, 8.716, 18.619], [5.56, 5.091, 15.139], [2.732, 6.831, 16.62], [5.862, 10.149, 14.437]]}, "run_times": ["melt and quench of 2 cells with the learned potential PET-MAD, 64 runs (157 atoms): 2,881 to 5,072 s each on 4 vCPUs (AMD EPYC, Intel Xeon).", "r²SCAN relaxation, 128 runs (157 atoms): 194 to 1,286 s each on 16 vCPUs (AMD EPYC, Intel Xeon).", "HSE06 single point, 4 runs (157 atoms): 409 to 692 s each on 16 vCPUs (AMD EPYC)."]}